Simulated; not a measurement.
{"formula": "Cs2VI5", "space_group": "Fmm2", "property": "electric field gradients and quadrupole couplings", "method": {"name": "r²SCAN+U+rVV10 (U = 1 eV on V)", "program": "dft", "known_error": "In our tests on 74 crystals, none a known magnet or with a U, 83 quadrupole couplings lay typically 10% from the measured ones, but small ones can be far off, and in four salts with nearly degenerate d orbitals Fe's Mössbauer splittings were mostly 1.6 to 3 times too large."}, "notes": ["The gradients are for atoms at rest. Vzz is the tensor's principal value of largest size. A coupling is the size of eQVzz/h, for the isotope's tabulated quadrupole moment Q (Stone, IAEA, INDC(NDS)-0833, 2021). A site's number counts its element's sites in the structure's order.", "Spin–orbit coupling is left out, which can move the gradients at and beside I. In our tests it moved some heavy elements' by next to nothing, and Bi's in Bi₂Se₃ by over half.", "The gradients are those of the magnetic state, whose order, uneven filling of the orbitals or slight distortion can give a site a gradient or an asymmetry that the structure's symmetry forbids. Where it makes a site's atoms differ, the largest is given. An NQR line leaves out the hyperfine field of that order, which would split it.", "The remaining notes are on the crystal's structure and ground state.", "In our tests on five chlorides and bromides, the gap in r²SCAN with a U was up to 1.5 eV too narrow.", "r²SCAN+U+rVV10 can choose the wrong magnetic order, or give one to a crystal that really has none."], "caution": "Some of these results are doubtful; see the notes after them.", "structure": {"cell": {"a": 11.754, "b": 12.067, "c": 10.609}, "sites": [["Cs", "8b", 0.25, 0.25, 0], ["V", "4a", 0, 0, 0.2073], ["I", "4a", 0, 0, 0.9639], ["I", "8c", 0, 0.2303, 0.2402], ["I", "8d", 0.2234, 0, 0.2663]], "relaxed_in": "r²SCAN+U+rVV10 (U = 1 eV on V)", "starting_structure": "a calculated one from the Alexandria database"}, "values": {"sites": {"Cs": {"Vzz_1e21_V_per_m2": 2.73, "asymmetry": 0.41, "isotope": "133Cs", "quadrupole_coupling_size_MHz": 0.226, "highest_NQR_line_MHz": 0.048}, "V": {"Vzz_1e21_V_per_m2": -10.2, "asymmetry": 0.66, "isotope": "51V", "quadrupole_coupling_size_MHz": 12.9, "highest_NQR_line_MHz": 2.63}, "I1": {"Vzz_1e21_V_per_m2": -29.9, "asymmetry": 0.98, "isotope": "127I", "quadrupole_coupling_size_MHz": 497, "highest_NQR_line_MHz": 132}, "I2": {"Vzz_1e21_V_per_m2": 23.1, "asymmetry": 0.47, "Vzz_axis": "towards a neighbouring V", "isotope": "127I", "quadrupole_coupling_size_MHz": 384, "highest_NQR_line_MHz": 111}, "I3": {"Vzz_1e21_V_per_m2": 26.8, "asymmetry": 0.97, "isotope": "127I", "quadrupole_coupling_size_MHz": 445, "highest_NQR_line_MHz": 118}}}, "ground_state": {"method": "r²SCAN+U+rVV10", "program": "dft", "energy_above_hull_meV_per_atom": 62, "magnetic_order": "antiferromagnetic"}, "notes_on_the_results": {"notes": ["By Löwdin's projections, I1's p orbital along the axis of Vzz holds 1.88 electrons, and the two across it 1.68 each on average; I2's p orbital along the axis of Vzz holds 1.72 electrons, and the two across it 1.84 each on average; I3's p orbital along the axis of Vzz holds 1.66 electrons, and the two across it 1.83 each on average. These counts move charge from anions to cations, so they compare only between sites with like neighbours, and to about 0.03 electron. In our tests an imbalance of under 0.2 electron followed the gradient poorly.", "Where the asymmetry is near 1, Vzz's sign and axis say little.", "The remaining notes are on the crystal's structure and ground state.", "The electrons with a U may settle in several states, and this is the lowest that a search found in this cell."]}, "run_times": {"this_property": ["r²SCAN+U+rVV10 single point with electric field gradients (16 atoms, 64 k-points, spin-polarised): 39 s on 16 vCPUs (AMD EPYC).", "r²SCAN+U+rVV10 single point (16 atoms, 64 k-points, spin-polarised): 34 s on 16 vCPUs (AMD EPYC).", "Together these used 19 vCPU-minutes."]}}